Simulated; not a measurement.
{"formula": "Sc2Au3Ga5", "space_group": "Cmc2_1", "property": "electric field gradients and quadrupole couplings", "method": {"name": "r²SCAN", "program": "dft", "known_error": "These runs use's own PAW data, which differ from the ground state's."}, "notes": ["The gradients are for atoms at rest. Vzz is the tensor's principal value of largest size. A coupling is the size of eQVzz/h, for the isotope's tabulated quadrupole moment Q (Stone, IAEA, INDC(NDS)-0833, 2021). A site's number counts its element's sites in the structure's order.", "Spin–orbit coupling is left out, which can move the gradients at and beside Au. In our tests it moved some heavy elements' by next to nothing, and Bi's in Bi₂Se₃ by over half."], "caution": "Some of these results are doubtful; see the notes after them.", "values": {"sites": {"Sc1": {"Vzz_1e21_V_per_m2": -1.15, "asymmetry": 0.51, "isotope": "45Sc", "quadrupole_coupling_size_MHz": 6.13, "highest_NQR_line_MHz": 1.28}, "Sc2": {"Vzz_1e21_V_per_m2": 1.93, "asymmetry": 0.72, "isotope": "45Sc", "quadrupole_coupling_size_MHz": 10.2, "highest_NQR_line_MHz": 2.08}, "Au1": {"Vzz_1e21_V_per_m2": 9.11, "asymmetry": 1.0, "isotope": "197Au", "quadrupole_coupling_size_MHz": 120, "highest_NQR_line_MHz": 69.5}, "Au2": {"Vzz_1e21_V_per_m2": 5.02, "asymmetry": 0.72, "Vzz_axis": "at 54° to its shortest bond (to Ga)", "isotope": "197Au", "quadrupole_coupling_size_MHz": 66.4, "highest_NQR_line_MHz": 36.0}, "Au3": {"Vzz_1e21_V_per_m2": -5.12, "asymmetry": 0.31, "Vzz_axis": "along a", "isotope": "197Au", "quadrupole_coupling_size_MHz": 67.7, "highest_NQR_line_MHz": 34.4}, "Ga1": {"Vzz_1e21_V_per_m2": 8.05, "asymmetry": 0.25, "isotope": "69Ga", "quadrupole_coupling_size_MHz": 33.3, "highest_NQR_line_MHz": 16.8}, "Ga2": {"Vzz_1e21_V_per_m2": 5.03, "asymmetry": 0.02, "isotope": "69Ga", "quadrupole_coupling_size_MHz": 20.8, "highest_NQR_line_MHz": 10.4}, "Ga3": {"Vzz_1e21_V_per_m2": 3.09, "asymmetry": 0.95, "isotope": "69Ga", "quadrupole_coupling_size_MHz": 12.8, "highest_NQR_line_MHz": 7.29}, "Ga4": {"Vzz_1e21_V_per_m2": -3.95, "asymmetry": 0.54, "isotope": "69Ga", "quadrupole_coupling_size_MHz": 16.3, "highest_NQR_line_MHz": 8.56}, "Ga5": {"Vzz_1e21_V_per_m2": 3.68, "asymmetry": 0.2, "isotope": "69Ga", "quadrupole_coupling_size_MHz": 15.2, "highest_NQR_line_MHz": 7.66}}}, "structure": {"cell": {"a": 4.216, "b": 24.505, "c": 6.914}, "sites": [["Sc", "4a", 0, 0.0184, 0], ["Sc", "4a", 0, 0.3257, 0.0162], ["Au", "4a", 0, 0.1066, 0.7406], ["Au", "4a", 0, 0.2774, 0.5317], ["Au", "4a", 0, 0.4498, 0.779], ["Ga", "4a", 0, 0.1038, 0.359], ["Ga", "4a", 0, 0.2059, 0.2419], ["Ga", "4a", 0, 0.2075, 0.819], ["Ga", "4a", 0, 0.3836, 0.4837], ["Ga", "4a", 0, 0.4509, 0.1619]], "relaxed_in": "r²SCAN", "starting_structure": "a calculated one from the Alexandria database"}, "ground_state": {"method": "r²SCAN", "program": "dft", "energy_above_hull_meV_per_atom": 4, "magnetic_order": "none"}, "notes_on_the_results": {"notes": ["By Löwdin's projections in the DFT code, Au1's d orbitals hold 9.50 electrons, and dxy + dx²−y² − (dxz + dyz)/2 − dz² is 0.00, with z along the axis of Vzz; Au2's d orbitals hold 9.49 electrons, and dxy + dx²−y² − (dxz + dyz)/2 − dz² is −0.01, with z along the axis of Vzz; Au3's d orbitals hold 9.50 electrons, and dxy + dx²−y² − (dxz + dyz)/2 − dz² is 0.00, with z along the axis of Vzz. These counts move charge from anions to cations, so they compare only between sites with like neighbours, and to about 0.03 electron. A positive imbalance makes Vzz more positive, but uneven p orbitals, which aren't counted, often outweigh it.", "The gradient at Au1, Au2 and Au3 is less sure than the known error says. Those of linear gold(I) were 11 to 38% too small, and those of square-planar gold(III) up to 1.9 mm/s off, most of all where the measured one is near zero.", "At Sc1, Sc2, Ga1, Ga2, Ga3, Ga4 and Ga5, a coarser mesh of k-points may change the gradient by up to a quarter, or by 0.04 × 10²¹ V/m² where it is small.", "Where the asymmetry is near 1, Vzz's sign and axis say little."]}, "run_times": {"this_property": ["r²SCAN single point with electric field gradients (20 atoms, 560 k-points): 1.8 min on 16 vCPUs (Intel Xeon).", "r²SCAN single point with electric field gradients on a coarser k-mesh as a check (20 atoms, 288 k-points): 4.3 min on 4 vCPUs (Intel Xeon).", "r²SCAN single point (20 atoms, 288 k-points): 70 s on 16 vCPUs (Intel Xeon).", "Together these used 65 vCPU-minutes."]}}